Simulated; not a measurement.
{"formula": "Zr2ON2", "space_group": "P1", "property": "Bader charges", "method": {"name": "r²SCAN, with Bader's analysis of the density", "program": "our DFT code", "known_error": "In our tests on over 100 crystals, our DFT code's and VASP's mean charges of an element differed by 0.01 e in the median, and by about 0.3 e at most, in perchlorates, where our DFT code's match a calculation with all the electrons."}, "notes": ["Sites are numbered by element in the order of the structure's list, and are given only where an element's atoms differ by 0.05 e or more.", "A Bader charge is not an oxidation state: in a salt it's usually smaller, and in an alloy it also counts how the atoms share the space.", "Our own script averages the atoms' charges, and gives any maximum of the density on a bond between two like atoms of a non-metal or metalloid to those atoms.", "The remaining notes are on the crystal's structure and ground state.", "The gap in r²SCAN is typically 20 to 30% too narrow, by our tests."], "caution": "The crystal's structure or ground state is in some doubt; see the notes after the results.", "structure": {"cell": {"a": 8.777, "b": 8.783, "c": 8.789, "alpha": 109.38, "beta": 109.43, "gamma": 109.51}, "sites": [["Zr", "1a", 0, 0, 0], ["Zr", "1a", 0.0045, 0.5059, 0.4982], ["Zr", "1a", 0.0389, 0.284, 0.8259], ["Zr", "1a", 0.2165, 0.2504, 0.5342], ["Zr", "1a", 0.2356, 0.528, 0.28], ["Zr", "1a", 0.2524, 0.033, 0.7738], ["Zr", "1a", 0.2788, 0.8145, 0.0362], ["Zr", "1a", 0.4595, 0.7838, 0.7505], ["Zr", "1a", 0.4928, 0.5643, 0.0686], ["Zr", "1a", 0.5045, 0.0693, 0.5698], ["Zr", "1a", 0.5451, 0.2808, 0.3187], ["Zr", "1a", 0.7281, 0.7543, 0.5355], ["Zr", "1a", 0.7534, 0.0342, 0.2857], ["Zr", "1a", 0.765, 0.5344, 0.7858], ["Zr", "1a", 0.7864, 0.3156, 0.0325], ["Zr", "1a", 0.9705, 0.7929, 0.2544], ["O", "1a", 0.2855, 0.088, 0.0628], ["O", "1a", 0.4748, 0.4826, 0.2684], ["O", "1a", 0.4808, 0.3074, 0.5493], ["O", "1a", 0.4972, 0.8059, 0.5153], ["O", "1a", 0.5308, 0.7949, 0.0109], ["O", "1a", 0.7047, 0.5231, 0.0072], ["O", "1a", 0.7146, 0.7735, 0.8002], ["O", "1a", 0.9772, 0.2684, 0.5546], ["N", "1a", 0.0137, 0.2646, 0.058], ["N", "1a", 0.0208, 0.7631, 0.0198], ["N", "1a", 0.0238, 0.5799, 0.2955], ["N", "1a", 0.209, 0.7629, 0.7582], ["N", "1a", 0.2214, 0.9907, 0.5118], ["N", "1a", 0.2486, 0.5721, 0.0511], ["N", "1a", 0.2656, 0.5014, 0.5235], ["N", "1a", 0.2993, 0.3081, 0.8178], ["N", "1a", 0.5105, 0.0217, 0.3166], ["N", "1a", 0.5245, 0.0633, 0.8266], ["N", "1a", 0.7385, 0.2603, 0.2403], ["N", "1a", 0.7569, 0.8008, 0.3243], ["N", "1a", 0.787, 0.3001, 0.7701], ["N", "1a", 0.7911, 0.5463, 0.5565], ["N", "1a", 0.9779, 0.9986, 0.7421], ["N", "1a", 0.9891, 0.0496, 0.2523]], "relaxed_in": "r²SCAN", "starting_structure": "a calculated one from the Materials Project"}, "values": {"mean_charges_e": {"Zr": 2.46, "O": -1.41, "N": -1.76}, "charges_of_unlike_sites_e": {"Zr1": 2.49, "Zr2": 2.43, "Zr3": 2.43, "Zr4": 2.46, "Zr5": 2.45, "Zr6": 2.44, "Zr7": 2.43, "Zr8": 2.48, "Zr9": 2.5, "Zr10": 2.46, "Zr11": 2.48, "Zr12": 2.47, "Zr13": 2.49, "Zr14": 2.49, "Zr15": 2.44, "Zr16": 2.43}, "mean_basin_volumes_Å3": {"Zr": 10.9, "O": 13.4, "N": 15.0}}, "ground_state": {"method": "r²SCAN", "program": "our DFT code", "energy_above_hull_meV_per_atom": 6, "magnetic_order": "none"}, "notes_on_the_results": {"notes": ["The remaining notes are on the crystal's structure and ground state.", "The crystal lies 6 meV per atom above another structure of this formula, one from the Materials Project in space group P1 too but with its atoms arranged differently."]}, "run_times": {"this_property": ["Our DFT code, r²SCAN single point with Bader charges (40 atoms, 96 k-points): 46 s on 16 vCPUs (AMD EPYC)."]}}